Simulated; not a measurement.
{"formula": "Ra2LaMoO6", "space_group": "C2/m", "property": "effective masses", "method": {"name": "r²SCAN+U without spin–orbit coupling or phonons, as the bare bands' conductivity masses, averaged over each edge's carriers at 300 K", "program": "The DFT code and BoltzTraP2 26.3.1"}, "notes": ["A carrier's mass is the harmonic mean over directions.", "The distance to the next band is the least at one k-point, among the states within 0.1 eV of the edge.", "Spin–orbit coupling on its heavy atoms can change the masses markedly.", "The moments are held in their order, which a real crystal may have lost at 300 K. Another order, even of nearly the same energy, can halve or double a heavy mass.", "These masses can depend strongly on the U, and with the same U two codes differed by a quarter in one of our tests. Real carriers in such a crystal may hop as small polarons, which are left out.", "The remaining notes are on the crystal's structure and ground state.", "Nearly all the compounds of Ra from which the hull is built are copies of like elements' compounds, so a missing competing phase is likelier than usual.", "The gap in r²SCAN+U may be too narrow, but a U on Mo or W can also open a gap in a crystal that is really a metal.", "r²SCAN+U can choose the wrong magnetic order, or give one to a crystal that really has none.", "A U can give moments to a compound with one d electron that really has none, as it does the metal SrVO₃, and VO₂, whose ions really pair."], "caution": "Some of these results are doubtful; see the notes after them.", "structure": {"cell": {"a": 8.609, "b": 8.79, "c": 6.129, "beta": 134.53}, "sites": [["Ra", "4g", 0, 0.2512, 0], ["La", "2c", 0, 0, 0.5], ["Mo", "2d", 0, 0.5, 0.5], ["O", "4h", 0, 0.2693, 0.5], ["O", "4i", 0.2537, 0, 0.4489], ["O", "4i", 0.2955, 0, 0.0392]], "relaxed_in": "r²SCAN+U (U = 2.7 eV on Mo)", "starting_structure": "a guess, made by putting other elements into another crystal's structure, with its cell estimated from like compounds, by learned potentials and a fit to DFT's volumes"}, "values": {"electron_mass_mₑ": 1.0, "electron_masses_by_direction_mₑ": {"along b": 0.71, "along a": 0.72, "normal to the ab plane": 13}, "electron_density_of_states_mass_mₑ": 1.6, "effective_density_of_conduction_states_at_300_K_per_cm3": 5.2e+19, "distance_to_the_next_conduction_band_of_its_spin_eV": 0.27, "hole_mass_mₑ": 5.5, "hole_masses_by_direction_mₑ": {"at 5° from the normal to the ab plane": 3.6, "along b": 5.9, "at 5° from a": 10}, "hole_density_of_states_mass_mₑ": 7.1, "effective_density_of_valence_states_at_300_K_per_cm3": 4.7e+20, "distance_to_the_next_valence_band_of_its_spin_eV": 1.54}, "ground_state": {"method": "r²SCAN+U", "program": "dft", "energy_above_hull_meV_per_atom": 0, "magnetic_order": "antiferromagnetic"}, "notes_on_the_results": {"notes": ["The magnetic cell is twice as large as the crystal's primitive cell. That folds the bands, so the next band can be the same one, brought from another wavevector.", "The remaining notes are on the crystal's structure and ground state.", "The crystal's relaxation began in space group P-1 with 10 atoms in the primitive cell, and ended within 0.03 Å of the higher symmetry of space group C2/m."], "on_the_method": {"known_error": "We have no test on magnets or on bands as narrow as its holes', whose masses depend strongly on the functional and the U, and whose real carriers often hop as small polarons."}}, "run_times": {"this_property": ["r²SCAN+U single point with band energies, 5 runs (20 atoms, 108 k-points, spin-polarised): from 88 s (bands at 76 k-points) to 4.4 min (bands at 262 k-points) on 16 vCPUs (Intel Xeon), summing to 16 min.", "BoltzTraP2, band interpolation and Boltzmann transport (20 atoms, 6 bands, 596 irreducible k-points): 4 s on 4 vCPUs (AMD EPYC).", "Together these used 4.4 vCPU-hours."]}}